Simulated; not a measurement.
{"formula": "La4RhPd2", "space_group": "Cm", "property": "electric field gradients and quadrupole couplings", "method": {"name": "r²SCAN", "program": "our DFT code", "known_error": "In our tests on 74 crystals, 83 quadrupole couplings of various elements lay typically 10% from the measured ones, and within 25% four times in five, though small ones can be far off."}, "notes": ["The gradients are for atoms at rest. Vzz is the tensor's principal value of largest size. A coupling is the size of eQVzz/h, for the isotope's tabulated quadrupole moment Q (Stone, IAEA, INDC(NDS)-0833, 2021). A site's number counts its element's sites in the structure's order."], "caution": "Some of these results are doubtful; see the notes after them.", "structure": {"cell": {"a": 11.631, "b": 9.256, "c": 7.755, "beta": 109.83}, "sites": [["La", "2a", 0, 0, 0], ["La", "2a", 0.0068, 0, 0.5106], ["La", "2a", 0.498, 0, 1.0028], ["La", "2a", 0.508, 0, 0.5107], ["La", "4b", 0.2372, 0.243, 0.8764], ["La", "4b", 0.2442, 0.2329, 0.3728], ["Rh", "2a", 0.2705, 0, 0.6406], ["Rh", "2a", 0.2751, 0, 0.1412], ["Pd", "2a", 0.7799, 0, 0.6295], ["Pd", "2a", 0.7767, 0, 0.1585], ["Pd", "4b", 0.4611, 0.2486, 0.7348]], "relaxed_in": "r²SCAN", "starting_structure": "a calculated one from the Alexandria database"}, "values": {"sites": {"La1": {"Vzz_1e21_V_per_m2": -3.73, "asymmetry": 0.37, "Vzz_axis": "at 14° to its shortest bond (to Rh)", "isotope": "139La", "quadrupole_coupling_size_MHz": 18.6, "highest_NQR_line_MHz": 3.92}, "La2": {"Vzz_1e21_V_per_m2": 3.77, "asymmetry": 0.34, "Vzz_axis": "at 84° to its shortest bond (to Rh)", "isotope": "139La", "quadrupole_coupling_size_MHz": 18.8, "highest_NQR_line_MHz": 3.97}, "La3": {"Vzz_1e21_V_per_m2": -2.97, "asymmetry": 0.23, "Vzz_axis": "at 89° to its shortest bond (to Pd)", "isotope": "139La", "quadrupole_coupling_size_MHz": 14.8, "highest_NQR_line_MHz": 3.15}, "La4": {"Vzz_1e21_V_per_m2": -3.06, "asymmetry": 0.3, "Vzz_axis": "towards a neighbouring Pd", "isotope": "139La", "quadrupole_coupling_size_MHz": 15.2, "highest_NQR_line_MHz": 3.23}, "La5": {"Vzz_1e21_V_per_m2": 6.49, "asymmetry": 0.48, "Vzz_axis": "at 62° to its shortest bond (to Rh)", "isotope": "139La", "quadrupole_coupling_size_MHz": 32.3, "highest_NQR_line_MHz": 6.76}, "La6": {"Vzz_1e21_V_per_m2": 11.6, "asymmetry": 0.6, "Vzz_axis": "at 75° to its shortest bond (to Rh)", "isotope": "139La", "quadrupole_coupling_size_MHz": 57.8, "highest_NQR_line_MHz": 11.9}, "Rh1": {"Vzz_1e21_V_per_m2": 3.44, "asymmetry": 0.9}, "Rh2": {"Vzz_1e21_V_per_m2": -2.95, "asymmetry": 0.98}, "Pd1": {"Vzz_1e21_V_per_m2": -6.25, "asymmetry": 0.7, "isotope": "105Pd", "quadrupole_coupling_size_MHz": 99.8, "highest_NQR_line_MHz": 27.7}, "Pd2": {"Vzz_1e21_V_per_m2": -4.02, "asymmetry": 0.64, "isotope": "105Pd", "quadrupole_coupling_size_MHz": 64.2, "highest_NQR_line_MHz": 18.0}, "Pd3": {"Vzz_1e21_V_per_m2": 4.55, "asymmetry": 1.0, "isotope": "105Pd", "quadrupole_coupling_size_MHz": 72.5, "highest_NQR_line_MHz": 19.2}}}, "ground_state": {"method": "r²SCAN", "program": "our DFT code", "energy_above_hull_meV_per_atom": 51, "magnetic_order": "none"}, "notes_on_the_results": {"notes": ["The gradient at Pd1, Pd2 and Pd3 is what is left of large parts that cancel. In our repeats of gradients over 0.3 × 10²¹ V/m² that passed our other checks, our DFT code's and VASP's sizes differed by over a quarter at 3 of 36 sites of Pd and 12 of 55 of Pt.", "At Rh1, Rh2, Pd1, Pd2 and Pd3, a coarser mesh of k-points may change the gradient by up to a quarter, or by 0.04 × 10²¹ V/m² where it is small.", "Where the asymmetry is near 1, Vzz's sign and axis say little."]}, "run_times": {"this_property": ["Our DFT code, r²SCAN single point with electric field gradients, 2 runs (14 atoms): 30 s (245 k-points) and 54 s (480 k-points) on 16 vCPUs (AMD EPYC)."]}}